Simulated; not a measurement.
{"formula": "LiN3", "space_group": "C2/m", "property": "effective masses", "method": {"name": "r²SCAN without spin–orbit coupling or phonons, as the bare bands' conductivity masses, averaged over each edge's carriers at 300 K", "program": "The DFT code and BoltzTraP2 26.3.1", "known_error": "In our tests against HSE06 with spin–orbit coupling, r²SCAN's mean masses were 8% off for the electrons of 12 semiconductors and 13% off for the holes of nine, which were mostly too light."}, "notes": ["A carrier's mass is the harmonic mean over directions.", "The distance to the next band is the least at one k-point, among the states within 0.1 eV of the edge.", "Coordinates of k are in the reciprocal axes of the conventional cell.", "The remaining notes are on the crystal's structure and ground state.", "r²SCAN makes azides too stable beside N₂. So an azide can seem stable though the real one would release energy by giving off N₂.", "The gap in r²SCAN is typically 20 to 30% too narrow, by our tests."], "structure": {"cell": {"a": 5.541, "b": 3.296, "c": 4.849, "beta": 105.03}, "sites": [["Li", "2a", 0, 0, 0], ["N", "2d", 0, 0.5, 0.5], ["N", "4i", 0.3849, 0, 0.2605]], "relaxed_in": "r²SCAN", "starting_structure": "a calculated one from the Materials Project"}, "values": {"electron_mass_mₑ": 1.4, "electron_masses_by_direction_mₑ": {"at 4° from c": 0.59, "at 4° from the normal to the bc plane": 2.9, "along b": 6.3}, "electron_density_of_states_mass_mₑ": 2.2, "effective_density_of_conduction_states_at_300_K_per_cm3": 8.2e+19, "conduction_bottom_at": "zone-boundary point k = (1, 0, −0.5)", "distance_to_the_next_conduction_band_eV": 1.48, "hole_mass_mₑ": 2.0, "hole_masses_by_direction_mₑ": {"along b": 1.1, "at 37° from the normal to the bc plane": 1.9, "at 37° from c": 14}, "hole_density_of_states_mass_mₑ": 3.6, "effective_density_of_valence_states_at_300_K_per_cm3": 1.7e+20, "valence_top_at": "zone-boundary point k = (0, 0, 0.5)", "distance_to_the_next_valence_band_eV": 0.13}, "ground_state": {"method": "r²SCAN", "program": "dft", "energy_above_hull_meV_per_atom": 52, "magnetic_order": "none"}, "run_times": {"this_property": ["r²SCAN single point with band energies, 6 runs (4 atoms, 196 k-points): from 4 s (bands at 1 k-point) to 7 s (bands at 320 k-points) on 4 vCPUs (AMD EPYC), summing to 37 s.", "BoltzTraP2, band interpolation and Boltzmann transport (4 atoms, 3 bands, 836 irreducible k-points): 23 s on 4 vCPUs (Intel Xeon).", "Together these used 4.0 vCPU-minutes."]}}